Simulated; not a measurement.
{"formula": "Au6InAl", "space_group": "C2/m", "property": "plasma frequency and Fermi velocity", "method": {"name": "r²SCAN", "program": "The DFT code and BoltzTraP2 26.3.1", "known_error": "In our tests on 28 metals, its plasma frequencies missed the measured ones by 13% in the median and were mostly too high, most of all in the magnets Fe and FeSn, at 1.7 and 2.6 times the measured."}, "notes": ["BoltzTraP2 interpolated the bands from 403 irreducible k-points. The sums over the Fermi surface are at 300 K, without spin–orbit coupling. The plasma frequency is Drude's, unscreened. All electrons are taken to have one mean free path λ, which isn't calculated. Correlations that make electrons heavier are left out."], "structure": {"cell": {"a": 7.267, "b": 7.162, "c": 6.49, "beta": 120.68}, "sites": [["Au", "4i", 0.2224, 0, 0.5269], ["Au", "8j", 0.1035, 0.2812, 0.7552], ["In", "2a", 0, 0, 0], ["Al", "2b", 0, 0.5, 0]], "relaxed_in": "r²SCAN", "starting_structure": "a calculated one from the Alexandria database"}, "values": {"plasma_frequency_eV": 7.25, "rms_fermi_velocity_1e5_m_per_s": 10.7, "resistivity_times_mean_free_path_1e-16_ohm_m2": 10.5, "lowest_plasma_frequency_eV": 6.6, "highest_plasma_frequency_eV": 7.71, "resistivity_times_mean_free_path_along_best_axis_1e-16_ohm_m2": 9.52, "resistivity_times_mean_free_path_along_worst_axis_1e-16_ohm_m2": 12.4}, "ground_state": {"method": "r²SCAN", "program": "dft", "energy_above_hull_meV_per_atom": 49, "magnetic_order": "none"}, "notes_on_the_results": {"notes": ["The plasma frequency is 7.71 eV along b, 7.39 at 6° from a and 6.60 at 6° from the normal to the ab plane, with a root mean square of 7.25. On their own k-mesh, these sums have 0.32 states per eV and atom at the Fermi level.", "The resistivity times λ is 9.52 × 10⁻¹⁶ Ω m² along b, 10.1 at 9° from a and 12.4 at 9° from the normal to the ab plane, with a harmonic mean of 10.5."]}, "run_times": {"this_property": ["r²SCAN single point with band energies, 3 runs (8 atoms, 336 k-points): from 12 s (bands at 160 k-points) to 17 s (bands at 403 k-points) on 16 vCPUs (AMD EPYC), summing to 45 s.", "BoltzTraP2, band interpolation and Boltzmann transport, 2 runs (8 atoms, 4 bands): 9 s (160 irreducible k-points) and 9 s (403 irreducible k-points) on 4 vCPUs (AMD EPYC).", "Together these used 13 vCPU-minutes."]}}